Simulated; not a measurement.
{"formula": "RbKCuF6", "space_group": "P312", "property": "magnetic ground state among collinear orders", "method": {"name": "r²SCAN", "program": "dft", "known_error": "On insulators without a U in our tests, it told rightly whether a magnet has a net moment or is an antiferromagnet in 124 of 135, missed measured ordered moments by 0.4 μB on average, and gave an order to 9 of 22 that really have none. Its competing phases and elements may have used any of our builds. Put on one zero, their energies agreed within 0.13 meV per atom in nine of ten, but about one magnetic run in fifty ended in another state."}, "notes": ["The moments are spins alone, and a site's is that within a sphere whose radius is about 0.4 of its atom's shortest bond."], "caution": "Some of these results are doubtful; see the notes after them.", "values": {"magnetic_order": "ferromagnetic", "kind_of_order_is_decided_in_this_method": false, "net_moment_μB_per_formula_unit": 1.0, "magnetisation_T": 0.068, "site_moments_μB": {"Cu": 0.53, "F": [0.13, -0.03]}, "list_of_orders_from_another_structure_or_filling": [{"order": "parallel spins", "energy_meV_per_magnetic_atom": 0}, {"order": "spins opposed in all of the Cu–Cu pairs at 5.33 Å, none at 6.06 Å and all at 6.13 Å", "energy_meV_per_magnetic_atom": 0.0}, {"order": "spins opposed in none of the Cu–Cu pairs at 5.33 Å, all at 6.06 Å and half at 6.13 Å", "energy_meV_per_magnetic_atom": 0.1}, {"order": "spins opposed in none of the Cu–Cu pairs at 5.33 Å, none at 6.06 Å and all at 6.13 Å", "energy_meV_per_magnetic_atom": 0.2}]}, "structure": {"cell": {"a": 6.108, "c": 5.333}, "sites": [["Rb", "1a", 0, 0, 0], ["K", "1d", "1/3", "2/3", 0.5], ["Cu", "1f", "2/3", "1/3", 0.5], ["F", "6l", 0.4206, 0.0902, 0.6965]], "relaxed_in": "r²SCAN", "starting_structure": "a calculated one from the Alexandria database"}, "ground_state": {"method": "r²SCAN", "program": "dft", "energy_above_hull_meV_per_atom": 83}, "notes_on_the_results": {"notes": ["By their coarse meshes of k-points, the list's energies can be several meV off.", "The runs in the list of orders had another structure, spin state or filling of the orbitals than the ground state, so their energies don't measure the coupling of its spins.", "The lowest orders that were compared lie within 1 meV per magnetic atom of each other, so in this method the crystal would order only below about 10 K, if at all, unless other pairs of spins couple more strongly.", "The magnetic order is undecided, since the lowest states are too close to rank with confidence. One of them has opposed spins and no net moment, and the values are for another.", "This is the lowest state found from 12 collinear starts. The list's distances and energies, per Cu, are from rougher runs with fewer k-points, on one structure close to the final one. With the two compared states relaxed and with the full k-points, the best other state lies within 0.1 meV per Cu of it. In the rougher runs, an opposed order at +0.2 meV per Cu has a gap in r²SCAN that is 0.06 eV wider than parallel spins'. The list leaves out further states, from +0.2 up.", "Parallel spins gain 91 meV per Cu on leaving the crystal's symmetry, under which the electrons share a degenerate level's orbitals equally. That comes from filling some of those orbitals rather than others, together with the distortion, and mostly from the filling if the atoms hardly move.", "A distortion to a lower symmetry strains the crystal by up to 1.1% and shifts atoms by up to 0.07 Å, which is averaged out in the structure that is given. Before that averaging, Cu has 6 F (2 at 1.76 and 4 at 1.86 Å).", "Without a U, the gap in r²SCAN of a compound with moments on an open d shell can be several times too narrow."]}}